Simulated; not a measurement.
{"formula": "MgMnO2", "space_group": "R-3m", "property": "lattice thermal conductivity", "of": {"temperature_K": 300}, "method": {"name": "the phonons' Boltzmann equation with three-phonon, four-phonon and isotope scattering but none by spins, and wave-like tunnelling between branches, on forces from r²SCAN+U", "program": "The DFT code, phono3py 4.13 and FourPhonon 1.3, with our own scripts for the force constants", "known_error": "In our test of r²SCAN near 300 K on 44 crystals that are bonded in three dimensions, it lay typically 13% above single crystals' measured values and 50% above polycrystals', and one in ten was off by a factor of 2. None of those was a metal or a magnet, or held hydrogen."}, "notes": ["The conductivity is a mean over directions, for the perfect lattice as it is at 0 K, whether or not that survives to this temperature.", "The force constants were fitted to the forces in 40 randomly displaced supercells, with Born charges found by perturbation theory with PBEsol+U, on the crystal as relaxed in that, with a U of 3.9 eV on Mn.", "The strongest bonds set the cubic forces' share, which says little of a loosely held atom.", "The carriers' medians are weighted by the heat that each mode carries, and that of the free path needn't be the product of the other two. These medians follow whichever modes still carry the heat, so more scattering can raise them.", "Branches are counted from the lowest at each wavevector.", "The phonons' mesh has 3,249 wavevectors, and a listed mode's share of the heat is that of all its equivalent wavevectors together. The modes nearest Γ also stand for the longer waves that the mesh misses, so their shares, and those of the lowest frequencies, depend on the mesh.", "Tunnelling between branches is in the conductivity, and is left out of the shares of the heat and of the medians.", "The crystal is taken as perfectly ordered, and any mixing of its elements on one kind of site, as in a solid solution, would usually lower the conductivity, and greatly if their masses differ widely.", "The heat capacity and the diffusivity too are the vibrations' alone.", "Wavevectors q are in the reciprocal axes of the conventional cell.", "The remaining notes are on the crystal's structure and ground state.", "In our tests on oxides of divalent Mn or Ni, the gap in r²SCAN with a U was mostly too narrow, by up to 1.8 eV.", "r²SCAN+U can choose the wrong magnetic order, or give one to a crystal that really has none."], "caution": "The crystal's structure or ground state is in some doubt; see the notes after the results.", "structure": {"cell": {"a": 3.049, "c": 15.12}, "sites": [["Mg", "3a", 0, 0, 0], ["Mn", "3b", 0, 0, 0.5], ["O", "6c", 0, 0, 0.2553]], "relaxed_in": "r²SCAN+U (U = 1.7 eV on Mn)", "starting_structure": "a calculated one from the Alexandria database"}, "values": {"conductivity_W_per_m_K": 14, "conductivity_by_axis_W_per_m_K": {"a": 15, "b": 15, "c": 13}, "isotopically_pure_conductivity_W_per_m_K": 14, "conductivity_in_100_nm_grains_W_per_m_K": 9.5, "conductivity_by_axis_within_one_100_nm_grain_W_per_m_K": {"a": 11, "b": 11, "c": 7.0}, "frequency_below_which_heat_is_carried_in_100_nm_grains_cm-1": {"50%": 165, "90%": 358}, "percent_of_heat_by_the_lowest_three_branches_in_100_nm_grains": 62, "lattice_thermal_diffusivity_mm2_per_s": 4.3, "isochoric_heat_capacity_MJ_per_m3_K": 3.28, "heat_carriers": {"median_free_path_nm": 27, "median_speed_km_per_s": 4.3, "median_lifetime_ps": 6.0, "percent_of_heat_capacity_that_carries_half_the_heat": 1.3}, "frequency_below_which_heat_is_carried_cm-1": {"50%": 112, "90%": 327}, "percent_of_heat_by_frequency_cm-1": {"0 to 50": 12, "50 to 100": 31, "100 to 150": 20, "150 to 200": 8, "200 to 250": 9, "250 to 300": 9, "300 to 350": 5, "350 to 400": 4, "over 400": 4}, "percent_of_heat_by_branch": {"1": 11, "2": 33, "3": 29, "4": 8, "5": 8, "6": 2, "7 to 12": 9}, "modes_that_carry_the_most_heat": [{"branch": 3, "at": "q = (1/19, 0, 0)", "equivalent_wavevectors": 6, "frequency_cm-1": 53, "speed_km_per_s": 7.9, "lifetime_ps": 33, "percent_of_heat": 4.8}, {"branch": 3, "at": "q = (0, 0, 1/3)", "equivalent_wavevectors": 2, "frequency_cm-1": 62, "speed_km_per_s": 8.3, "lifetime_ps": 69, "percent_of_heat": 4.7}, {"branch": 2, "at": "q = (0, 1/19, 1/3)", "equivalent_wavevectors": 6, "frequency_cm-1": 48, "speed_km_per_s": 4.8, "lifetime_ps": 72, "percent_of_heat": 3.7}, {"branch": 2, "at": "q = (1/19, 0, 1/3)", "equivalent_wavevectors": 6, "frequency_cm-1": 48, "speed_km_per_s": 4.7, "lifetime_ps": 66, "percent_of_heat": 3.2}, {"branch": 3, "at": "q = (0, 1/19, 1/3)", "equivalent_wavevectors": 6, "frequency_cm-1": 80, "speed_km_per_s": 7.8, "lifetime_ps": 17, "percent_of_heat": 2.3}, {"branch": 2, "at": "q = (1/19, 1/19, 0)", "equivalent_wavevectors": 6, "frequency_cm-1": 57, "speed_km_per_s": 4.8, "lifetime_ps": 53, "percent_of_heat": 2.2}, {"branch": 2, "at": "q = (1/19, 0, 0)", "equivalent_wavevectors": 6, "frequency_cm-1": 31, "speed_km_per_s": 4.7, "lifetime_ps": 35, "percent_of_heat": 1.8}, {"branch": 2, "at": "q = (1/19, 1/19, 2/3)", "equivalent_wavevectors": 12, "frequency_cm-1": 88, "speed_km_per_s": 4.3, "lifetime_ps": 27, "percent_of_heat": 1.6}], "heat_capacity_weighted_anharmonic_linewidth_percent_of_frequency": 2.1, "cubic_forces_at_classical_thermal_displacements_percent_of_harmonic": 15, "four_phonon_percent_of_heat_carrying_phonons_scattering": 8, "tunnelling_percent_of_conductivity": 3}, "ground_state": {"method": "r²SCAN+U", "program": "dft", "energy_above_hull_meV_per_atom": 18, "magnetic_order": "antiferromagnetic"}, "notes_on_the_results": {"notes": ["The forces are those of the antiferromagnetic state that was calculated, at 0 K. Its spins then have less symmetry than the crystal, so the fit averages the force constants over their domains, and misses the harmonic forces by 3.1%. Heat that the spins carry is left out, and so is their scattering of phonons. That scattering would lower the lattice's part, above all where the spins are disordered. In our test at 300 K, MnF₂, MnO and MnTe, and NiO and Fe₂O₃ with a U, came out at 0.7 to 1.4 times their measured conductivities, but Cr₂O₃ at 3.4 times.", "The conductivity would be 10% higher without four-phonon scattering, and 1% lower in the relaxation-time approximation.", "Our own correction for the longest sound waves, which phono3py's mesh samples poorly, gives 10% of the conductivity.", "The grains' walls are taken to scatter every phonon. The conductivity in grains includes 0.36 W/(m K) of tunnelling, which was calculated again with the walls' scattering added to the modes' widths. The values by axis within one grain include tunnelling.", "By the fitted force constants, the lowest optical mode at Γ is 181 cm⁻¹, moving the atoms mostly perpendicular to c, with 49% of its kinetic energy on Mn, 35% on Mg and 16% on O; and the lowest mode of the waves that double the cell, at q = (0, 0, 3/2), is 114 cm⁻¹, moving the atoms mostly perpendicular to c, with 94% of its kinetic energy on Mn. A mode can be low because its atoms are heavy, so these shares needn't show which atom is held most loosely.", "A separate calculation of its harmonic spectrum, by frozen waves, found no imaginary mode at its own wavevectors.", "The remaining notes are on the crystal's structure and ground state.", "A non-collinear magnetic order, of which none was calculated, is likely to be lower.", "In its magnetic order, a distortion shifts atoms by up to 0.03 Å, which is averaged out in the structure that is given."]}, "run_times": {"this_property": ["Drawing of randomly displaced supercells: 2 s on 4 vCPUs (AMD EPYC).", "r²SCAN+U single point, 44 runs (spin-polarised): from 9 s (64 atoms, 3 k-points) to 40 s (80 atoms, 4 k-points) on 16 vCPUs, summing to 12 min.", "PBEsol+U single point (16 atoms, 60 k-points, spin-polarised): 11 s on 4 vCPUs (AMD EPYC).", "PBEsol+U single point (16 atoms, 216 k-points, spin-polarised): 9 s on 16 vCPUs (AMD EPYC).", "PBEsol+U relaxation (16 atoms, 60 k-points, spin-polarised, 5 steps): 7 s on 16 vCPUs (Intel Xeon).", "PBEsol+U single point with band energies, 2 runs (16 atoms, 216 k-points, spin-polarised): 10 s (bands at 5 k-points) and 15 s (bands at 120 k-points) on 16 vCPUs (AMD EPYC).", "PBEsol+U DFPT permittivity and Born charges with their ground state (16 atoms, 90 k-points, further k-points of its own for the field's response, spin-polarised): 31 s on 16 vCPUs (AMD EPYC).", "phono3py and FourPhonon, phonon Boltzmann transport with three-phonon scattering and randomly sampled four-phonon processes, after a fit of force constants to given forces (4 atoms, 3,249 three-phonon q-points): 3.3 min on 16 vCPUs (AMD EPYC).", "Together these used 4.5 vCPU-hours."]}}